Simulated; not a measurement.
{"formula": "SrBe13", "space_group": "Fm-3c", "property": "surface energy and work function", "of": {"face": "(1 0 0)", "terminations": ["Sr, with 2 Be at 0.78 Å beneath it as cut", "2 Be, with 2 Be at 0.68 Å and 5 Be at 1.83 Å beneath it as cut"]}, "method": {"name": "r²SCAN on a slab", "program": "dft", "known_error": "In our r²SCAN tests, work functions were 0.2 eV too low on average and up to 0.7 (37 faces of 16 crystals), and five elements' mean surface energies within 21% of measurement; compounds' are untested."}, "notes": ["The surface stress is rough: in our test on one face of a metal, it went from 0.8 to 1.9 N/m with the mesh and the thickness.", "The slab's two sides differ, so its energy and stress are their means, and any pair of numbers is in the order of the terminations.", "The slab is bare and stoichiometric. A learned potential (PET-OMat) chose its cut and starting positions, from which r²SCAN relaxed it, with its middle held. A reconstruction may have been missed, and no other thickness was tried."], "structure": {"cell": {"a": 10.411}, "sites": [["Sr", "8a", 0.25, 0.25, 0.25], ["Be", "8b", 0, 0, 0], ["Be", "96i", 0, 0.11, 0.1755]], "relaxed_in": "r²SCAN", "starting_structure": "a calculated one from the Materials Project", "slab": {"atoms": 56, "thickness_A": 10.4, "surface_cell": {"a": 7.36, "b": 7.36, "gamma": 90.0}}}, "values": {"mean_surface_energy_J_per_m2": 1.79, "work_function_eV": [1.91, 4.89], "mean_tensile_surface_stress_averaged_over_directions_N_per_m": 1.7, "outer_atoms_move_out_from_slab_middle_A": [{"Sr": 0.19}, {"Be": -0.09}]}, "ground_state": {"method": "r²SCAN", "program": "dft", "energy_above_hull_meV_per_atom": 0, "magnetic_order": "none"}, "notes_on_the_results": {"notes": ["The cut breaks 44.3 Sr–Be (3.08 Å) and 29.5 Be–Be (2.24 to 2.33 Å) bonds per nm², for the two new faces together.", "Another cut of this face gives 1.73 J/m²."]}, "run_times": {"this_property": ["The learned potential PET-OMat, first guess at the structure, which DFT may not use (28 atoms): 8 s on 4 vCPUs (AMD EPYC).", "The learned potential PET-OMat, screening and relaxations of candidate slabs, 4 runs: from 79 s (at most 112 atoms, 1 face) to 5.8 min (at most 112 atoms, 4 faces) on 16 vCPUs (AMD EPYC), summing to 16 min.", "r²SCAN relaxation in a fixed cell, 5 runs (cell with vacuum): from 15 s (56 atoms, 25 k-points, 3 steps) to 79 s (112 atoms, 15 k-points, 6 steps) on 16 vCPUs (AMD EPYC), summing to 2.9 min.", "r²SCAN single point, 9 runs: from 20 s (56 atoms, 64 k-points, cell with vacuum) to 99 s (56 atoms, 440 k-points) on 16 vCPUs (AMD EPYC), summing to 6.3 min.", "Together these used 6.7 vCPU-hours.", "These runs were for 5 cuts of its faces together."]}}